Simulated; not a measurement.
{"formula": "Ru2ZrGe", "space_group": "Fm-3m", "property": "lattice thermal conductivity", "of": {"temperature_K": 300}, "method": {"name": "the phonons' Boltzmann equation with three-phonon, four-phonon and isotope scattering, and wave-like tunnelling between branches, on forces from r²SCAN", "program": "The DFT code, phono3py 4.13 and FourPhonon 1.3, with our own scripts for the force constants", "known_error": "In our test of r²SCAN near 300 K on 44 crystals that are bonded in three dimensions, it lay typically 13% above single crystals' measured values and 50% above polycrystals', and one in ten was off by a factor of 2."}, "notes": ["The conductivity is a mean over directions, for the perfect lattice as it is at 0 K, whether or not that survives to this temperature.", "The force constants were fitted to the forces in 72 randomly displaced supercells, without the long-range forces of Born charges, for which the crystal's gap in r²SCAN is too narrow.", "The strongest bonds set the cubic forces' share, which says little of a loosely held atom.", "The carriers' medians are weighted by the heat that each mode carries, and that of the free path needn't be the product of the other two. These medians follow whichever modes still carry the heat, so more scattering can raise them.", "Branches are counted from the lowest at each wavevector.", "The phonons' mesh has 3,375 wavevectors, and a listed mode's share of the heat is that of all its equivalent wavevectors together. The modes nearest Γ also stand for the longer waves that the mesh misses, so their shares, and those of the lowest frequencies, depend on the mesh.", "Tunnelling between branches is in the conductivity, and is left out of the shares of the heat and of the medians.", "The grains' walls are taken to scatter every phonon.", "The crystal is taken as perfectly ordered, and any mixing of its elements on one kind of site, as in a solid solution, would usually lower the conductivity, and greatly if their masses differ widely.", "Wavevectors q are in the reciprocal axes of the conventional cell.", "The remaining notes are on the crystal's structure and ground state.", "In an intermetallic compound, boride, carbide or silicide of a transition metal, the gap in r²SCAN can be too wide as well as too narrow."], "values": {"conductivity_W_per_m_K": 18, "isotopically_pure_conductivity_W_per_m_K": 23, "conductivity_in_100_nm_grains_W_per_m_K": 13, "frequency_below_which_heat_is_carried_in_100_nm_grains_cm-1": {"50%": 139, "90%": 203}, "percent_of_heat_by_the_lowest_three_branches_in_100_nm_grains": 59, "lattice_thermal_diffusivity_mm2_per_s": 7.2, "isochoric_heat_capacity_MJ_per_m3_K": 2.55, "heat_carriers": {"median_free_path_nm": 24, "median_speed_km_per_s": 2.8, "median_lifetime_ps": 9.9, "percent_of_heat_capacity_that_carries_half_the_heat": 4.9}, "frequency_below_which_heat_is_carried_cm-1": {"50%": 124, "90%": 198}, "percent_of_heat_by_frequency_cm-1": {"0 to 25": 4, "25 to 50": 10, "50 to 75": 11, "75 to 100": 12, "100 to 125": 14, "125 to 150": 14, "150 to 175": 12, "175 to 200": 15, "200 to 225": 5, "over 225": 5}, "percent_of_heat_by_branch": {"1": 18, "2": 19, "3": 30, "4": 3, "5": 3, "6": 4, "7 to 12": 23}, "modes_that_carry_the_most_heat": [{"branch": 3, "at": "q = (1/15, 1/15, 1/15)", "equivalent_wavevectors": 8, "frequency_cm-1": 36, "speed_km_per_s": 5.8, "lifetime_ps": 48, "percent_of_heat": 2.6}, {"branch": 3, "at": "q = (2/15, 0, 0)", "equivalent_wavevectors": 6, "frequency_cm-1": 43, "speed_km_per_s": 5.9, "lifetime_ps": 57, "percent_of_heat": 2.2}, {"branch": 3, "at": "q = (1/5, 1/15, 1/15)", "equivalent_wavevectors": 24, "frequency_cm-1": 70, "speed_km_per_s": 5.6, "lifetime_ps": 18, "percent_of_heat": 1.9}, {"branch": 3, "at": "q = (1/3, 1/5, 1/15)", "equivalent_wavevectors": 48, "frequency_cm-1": 118, "speed_km_per_s": 5.0, "lifetime_ps": 12, "percent_of_heat": 1.8}, {"branch": 3, "at": "q = (7/15, 1/5, 1/15)", "equivalent_wavevectors": 48, "frequency_cm-1": 148, "speed_km_per_s": 4.3, "lifetime_ps": 15, "percent_of_heat": 1.7}, {"branch": 3, "at": "q = (2/15, 2/15, 0)", "equivalent_wavevectors": 12, "frequency_cm-1": 59, "speed_km_per_s": 5.7, "lifetime_ps": 26, "percent_of_heat": 1.6}, {"branch": 2, "at": "q = (1/15, 1/15, 1/15)", "equivalent_wavevectors": 8, "frequency_cm-1": 20, "speed_km_per_s": 3.3, "lifetime_ps": 80, "percent_of_heat": 1.4}, {"branch": 1, "at": "q = (1/15, 1/15, 1/15)", "equivalent_wavevectors": 8, "frequency_cm-1": 20, "speed_km_per_s": 3.3, "lifetime_ps": 80, "percent_of_heat": 1.4}], "heat_capacity_weighted_anharmonic_linewidth_percent_of_frequency": 0.36, "cubic_forces_at_classical_thermal_displacements_percent_of_harmonic": 10, "four_phonon_percent_of_heat_carrying_phonons_scattering": 11, "tunnelling_percent_of_conductivity": 1}, "structure": {"cell": {"a": 6.245}, "sites": [["Ru", "8c", 0.25, 0.25, 0.25], ["Zr", "4a", 0, 0, 0], ["Ge", "4b", 0.5, 0.5, 0.5]], "relaxed_in": "r²SCAN", "starting_structure": "a calculated one from the Materials Project"}, "ground_state": {"method": "r²SCAN", "program": "dft", "energy_above_hull_meV_per_atom": 0, "magnetic_order": "none"}, "notes_on_the_results": {"notes": ["The conductivity would be 15% higher without four-phonon scattering, and 2% lower in the relaxation-time approximation.", "Our own correction for the longest sound waves, which phono3py's mesh samples poorly, gives 5% of the conductivity.", "By the fitted force constants, the lowest optical mode at Γ is 172 cm⁻¹, with 77% of its kinetic energy on Ge and 22% on Ru; and the lowest mode of the waves that double the cell, at L, is 120 cm⁻¹, moving the atoms mostly across the wavevector, with 63% of its kinetic energy on Ru and 37% on Zr. A mode can be low because its atoms are heavy, so these shares needn't show which atom is held most loosely.", "A separate calculation of its harmonic spectrum, by frozen waves, found no imaginary mode at its own wavevectors."]}, "run_times": {"this_property": ["Drawing of randomly displaced supercells: 1 s on 4 vCPUs (AMD EPYC).", "r²SCAN single point, 70 runs: from 12 s (20 atoms, 72 k-points) to 61 s (32 atoms, 48 k-points) on 16 vCPUs, summing to 24 min.", "r²SCAN single point, 6 runs (16 atoms): from 23 s to 33 s (both of those: 72 k-points) on 4 vCPUs (AMD EPYC), summing to 2.7 min.", "phono3py and FourPhonon, phonon Boltzmann transport with three-phonon scattering and randomly sampled four-phonon processes, after a fit of force constants to given forces (4 atoms, 3,375 three-phonon q-points): 99 s on 16 vCPUs (AMD EPYC).", "Together these used 6.9 vCPU-hours."]}}